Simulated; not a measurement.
{"fragment": "NiCp(NO)", "formula": "NiC5H5NO", "covered_by": "CH3*, 6 in the cell, or 5.2 a nm²", "abbreviations": {"Cp": "cyclopentadienyl, C5H5"}, "face": "NiSi₂(111)", "about": "Part of a network of reactions for the thermal atomic layer deposition of NiSi2 on itself. The slab was cut from the crystal at rev-vdW-DF2's lattice (a = 5.437 Å), and is 10.9 Å thick, with its lowest 50% of atoms held and Si outermost. In rev-vdW-DF2 it had the lowest surface energy of 18 endings of 9 low-index faces that aren't polar, each in its smallest cell, at chemical potentials midway between those of the film's equilibria with its two neighbouring solids. In rev-vdW-DF2's tests of this slab with Cl, CO and an adatom, a finer k-mesh than the energies' moved an energy of adsorption by up to 0.02 eV (2.5%), a wider cell (where the site was the same) by 0.009 eV (1.1%), and more held layers by 0.01 eV (1.2%), where the percentages are of those energies' mean size.", "method": "Plane-wave PAW DFT in our DFT code. rev-vdW-DF2 made the structures and vibrations, from starts that learned potentials proposed, and r²SCAN+rVV10, optB88-vdW and RPBE are single points on those structures. optB88-vdW is close kin to rev-vdW-DF2, so their agreement shows little. RPBE has no dispersion, so it binds large fragments too weakly, to the slab and to each other. A star marks what is adsorbed. Energies are electronic, with no zero-point energy unless they say so. PET-MAD ran with D3 dispersion. The slab is Ni36Si72, with its lowest 54 atoms held, in a cell of 1.15 nm² by 30 Å, with a dipole correction. Its k-mesh is 2×2 shifted for structures and 3×3 shifted for energies, which are extrapolated from a Gaussian smearing of 0.2 eV. Each energy had a search for lower electronic states. rev-vdW-DF2's also tested for a magnet, and the other methods have spin only where it found one. In a bond or a structure the slab's atoms are marked (s) and the layer's (l), and z is from the slab's highest atom under the layer alone. Atoms count as bonded within 1.22 times the sum of their covalent radii plus 0.1 Å, and hollows of different stacking aren't told apart. Wavenumbers are with the slab held still, so by the reduced mass the stretch of a bond to one of its atoms is too low, by up to about half where that atom is much the lighter. The layer is held still too, so the stretch of a heavy atom's bond to one of its light atoms can be several times too low. The layer's copies are spectators, and whatever the equation names is added to them. Every structure has that same count, which stay whole on the slab but are arranged anew, and its energy is taken against the layer alone, as its own search arranged it, which needn't be the lowest way. What is added can squeeze the spectators into the rest of a small cell, which can cost more than on a wide face at this coverage. Only a metal atom that is added, bare or in a complex, may bond to spectators, and not if one of its ligands is their like. Any other bond to one counts as another species, and so as another step. Whether such a layer would form, or last at a process's temperature, isn't tested here.", "the_layer_alone_in_rev-vdW-DF2": {"copies_by_their_bonds": {"C to 1 Si": 6}}, "known_errors": ["Against 9 binding energies of H, O and small molecules on Ru, Rh and Ir, derived from measurements, the mean absolute error was 0.33 eV (29% of the mean size) in rev-vdW-DF2, 0.49 (43%) in r²SCAN+rVV10, 0.33 (29%) in optB88-vdW and 0.29 (25%) in RPBE. In rev-vdW-DF2, all of them were too strong. RPBE's error is mostly that of NH₃ and two alkanes, which it binds too weakly or not at all. In rev-vdW-DF2, 7 differences between them of over 0.2 eV (0.61 on average) were 25% off, and 100% had the right sign. So rev-vdW-DF2 missed our pass mark (0.2 eV and 25%, with differences under 50% off and 85% right in sign). Trends between faces are barely tested. No measured case had a halogen, a precursor or a large ligand, or was on Mo or a compound.", "In all 26 whole reactions that were checked against tabulated enthalpies (of metal halides, carbonyls and RuO₄), all four methods put the way from the gaseous precursor to the film too far uphill, by a mean 1.6 to 1.9 eV a molecule (47% to 57% of the mean size). Their spread doesn't show this error, and how it's shared among the steps is unknown.", "That check is of clean faces. Among spectators only two values were checked, water's binding among O on Ru and CO's barrier to burning among O on Rh (with 0.44 of a layer, against the measured 0.5), and the mean absolute error was 0.18 eV (20% of the mean size) in rev-vdW-DF2, 0.33 (37%) in r²SCAN+rVV10, 0.18 (21%) in optB88-vdW and 0.27 (30%) in RPBE. These are too few for a pass.", "A lower arrangement may exist. A fragment that is no step's reactant has seldom had such a start.", "Of 161 random states and tops on covered faces, a search twice as long from another seed found one lower by over 0.1 eV for 29 (18%), by 1.12 eV at most, and only a higher one for 25. It found one for 1 of the 2 that had none.", "In 14 random cases with no spin in the narrower cells, VASP's r²SCAN+rVV10 gave the saddles' heights over their two ends within 0.008 eV of this program's on average (1.0% of their mean size), and 0.04 eV at worst."], "search": "The learned potential PET-MAD relaxed 56 starts, and then 32 changes to the lowest. The starts brought the free molecule down onto the layer or into a hole in it, or took its poses from the clean face, so a lower form may lie behind a barrier. Another learned potential relaxed the lowest again. DFT relaxed 4 of the proposed structures.", "reaction": "NiCp(NO)(g) → NiCp(NO)*", "its_energy_eV": {"covered": {"rev-vdW-DF2": -1.0, "r²SCAN+rVV10": -1.33, "optB88-vdW": -1.21, "RPBE": 0.8, "range": "2.13 eV, 196% of their mean size (0.33 eV without RPBE)", "signs": "differ, but only by RPBE's"}, "clean": {"rev-vdW-DF2": -1.54, "r²SCAN+rVV10": -1.83, "optB88-vdW": -1.71, "RPBE": -0.19}}, "rise_from_the_clean_face_eV": {"rev-vdW-DF2": 0.54, "r²SCAN+rVV10": 0.5, "optB88-vdW": 0.5, "RPBE": 1.0, "range": "0.50 eV, 79% of their mean size (0.04 eV without RPBE)", "signs": "agree"}, "entrance": "PET-MAD pressed the molecule through the layer onto the slab and lifted it off in several ways, and DFT relaxed only the highest point of the lowest one or two, with the height of its centre held and springs that keep its bonds from stretching far, which can raise it. A point whose layer then moved by over 0.8 Å is passed over, so the easiest way in may be lower. It lay 3.0 Å from the slab, and at -0.28 eV against the free molecule in rev-vdW-DF2. So no clear barrier over the gas was seen, but the potential may hide one further in. The layer moved by up to 0.5 Å in that relaxation, so a point further in may lie higher.", "in_rev-vdW-DF2": {"bonded": "Ni to 1 Si; N to 1 Ni and 1 Si; O to 1 Si", "bonded_on_the_clean_face": "Ni to 1 Si; N to 1 Ni and 1 Si; O to 1 Si", "bonds_to_the_slab_Å": {"Ni1–Si(s)": [2.26], "N12–Si(s)": [1.85], "N12–Ni(s)": [1.99], "O13–Si(s)": [1.75]}, "own_bonds_Å": {"Ni1–C2": 2.09, "Ni1–C4": 2.12, "C2–C4": 1.44, "Ni1–C6": 2.19, "C4–C6": 1.41, "Ni1–C8": 2.19, "C6–C8": 1.43, "Ni1–C10": 2.18, "C2–C10": 1.43, "C8–C10": 1.42, "Ni1–N12": 1.85, "N12–O13": 1.51}, "bader_charge_e": -1.73, "bader_charges_e": {"Ni1": 0.41, "C2": -0.13, "C4": -0.11, "C6": -0.1, "C8": -0.09, "C10": -0.09, "N12": -0.91, "O13": -0.96}, "work_function_eV": {"the_layer_alone": 4.17, "with_it": 4.17}, "to_the_nearest_spectators_Å": ["H7–H(l) 2.15", "H5–H(l) 2.25", "O13–H(l) 2.35"], "structure_Å": "Ni1 0.00 0.00 2.01; C2 -0.67 -1.31 3.49; H3 -1.11 -2.28 3.28; C4 -1.41 -0.07 3.59; H5 -2.48 0.04 3.45; C6 -0.49 0.96 3.92; H7 -0.72 2.01 4.07; C8 0.81 0.36 4.01; H9 1.74 0.90 4.18; C10 0.69 -1.04 3.80; H11 1.51 -1.75 3.82; N12 1.27 0.88 0.99; O13 2.62 0.31 1.35; Si(s) -0.84 -0.77 0.06; Ni(s) 1.10 0.33 -0.92; Si(s) 1.20 2.52 0.13; Si(s) 3.09 -0.64 -0.03; H(l) -1.78 2.47 2.26; H(l) -3.88 -1.29 2.29; H(l) 4.21 1.82 2.20"}, "run_times": ["a search for a fragment's layers with the learned potential PET-MAD (180 atoms): 7,710 s on 16 vCPUs (AMD EPYC).", "anneals by molecular dynamics, and relaxations with a learned potential, and not DFT (132 atoms): 97 s on one shared H100.", "relaxations with a learned potential, and not DFT, 2 runs (132 to 145 atoms): 1 to 2 s each on one shared H100.", "rev-vdW-DF2 relaxation of a slab in our DFT code, 7 runs (132 to 145 atoms): 87 to 1,016 s each on 16 vCPUs (AMD EPYC, Intel Xeon).", "rev-vdW-DF2 single point on a slab in our DFT code, with a search for lower electronic states, 7 runs (132 to 145 atoms): 36 to 1,023 s each on 16 vCPUs (AMD EPYC, Intel Xeon).", "a search for a fragment's poses with the learned potential PET-MAD (121 atoms): 2,072 s on 16 vCPUs (Intel Xeon).", "a search for a fragment's poses among spectators with the learned potential PET-MAD (145 atoms): 1,542 s on 16 vCPUs (AMD EPYC).", "r²SCAN+rVV10 single point on a slab in our DFT code, with a search for lower electronic states, 4 runs (132 to 145 atoms): 187 to 649 s each on 16 vCPUs (AMD EPYC, Intel Xeon).", "optB88-vdW single point on a slab in our DFT code, with a search for lower electronic states, 4 runs (132 to 145 atoms): 60 to 310 s each on 16 vCPUs (AMD EPYC, Intel Xeon).", "RPBE single point on a slab in our DFT code, with a search for lower electronic states, 4 runs (132 to 145 atoms): 85 to 199 s each on 16 vCPUs (Intel Xeon).", "rev-vdW-DF2 force constants of an adsorbate by finite differences in our DFT code, 3 runs (145 atoms): 694 to 1,071 s each on 16 vCPUs (Intel Xeon).", "rev-vdW-DF2 relaxation with a molecule's height held in our DFT code, with the learned potential PET-MAD choosing the steps, 2 runs (145 atoms): 280 to 310 s each on 16 vCPUs (AMD EPYC)."]}